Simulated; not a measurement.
{"formula": "In6MoO12", "space_group": "R-3", "property": "spin–orbit splittings at the band edges", "method": {"name": "r²SCAN with spin–orbit coupling", "program": "dft", "known_error": "In our tests on 11 semiconductors with no atom heavier than tellurium, r²SCAN's split-off energies were typically 5% under the measured ones (in Carrier and Wei, arXiv:cond-mat/0403409), while its gaps are usually too narrow, and its spin splittings have had only one test against measurement (Sakano et al., arXiv:1205.3005)."}, "notes": ["The bands, and so the gap, were made self-consistent with spin–orbit coupling, with no atom moved.", "The crystal has an inversion, which with time reversal keeps every level twofold, so no band's spins are split.", "Coordinates of k are in the reciprocal axes of the conventional cell.", "The remaining notes are on the crystal's structure and ground state.", "The gap in r²SCAN is typically 20 to 30% too narrow, by our tests."], "values": {"r²SCAN_gap_without_the_coupling_eV": 2.72, "r²SCAN_gap_with_the_coupling_eV": 2.71, "valence_top_at": "near k = (0, 1, 0.37)", "conduction_bottom_at": "zone-boundary point k = (0.5, 0.5, 0)", "valence_spin_splitting_meV": 0, "valence_spin_splitting_coefficient_α_eV_Å": 0, "conduction_spin_splitting_meV": 0, "conduction_spin_splitting_coefficient_α_eV_Å": 0}, "structure": {"cell": {"a": 9.508, "c": 8.95}, "sites": [["In", "18f", 0.0336, 0.2497, 0.6444], ["Mo", "3a", 0, 0, 0], ["O", "18f", 0.0171, 0.1768, 0.8814], ["O", "18f", 0.0195, 0.2187, 0.3946]], "relaxed_in": "r²SCAN", "starting_structure": "a calculated one from the Alexandria database"}, "ground_state": {"method": "r²SCAN", "program": "dft", "energy_above_hull_meV_per_atom": 32, "magnetic_order": "none"}, "notes_on_the_results": {"notes": ["Without the coupling, neither edge is a threefold level that lies clear of the other bands, so no split-off energy is given."]}, "run_times": {"this_property": ["r²SCAN+SOC single point with band energies (19 atoms, 54 k-points, with a search for the band edges over many further k-points): 2.1 min on 16 vCPUs (AMD EPYC)."]}}